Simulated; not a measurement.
{"formula": "Sr2Fe2O5", "space_group": "Fmmm", "property": "electric field gradients and quadrupole couplings", "method": {"name": "r²SCAN+U (U = 2.5 eV on Fe)", "program": "dft", "known_error": "In our tests on 74 crystals, none a known magnet or with a U, 83 quadrupole couplings lay typically 10% from the measured ones, but small ones can be far off, and in four salts with nearly degenerate d orbitals Fe's Mössbauer splittings were mostly 1.6 to 3 times too large."}, "notes": ["The gradients are for atoms at rest. Vzz is the tensor's principal value of largest size. A coupling is the size of eQVzz/h, for the isotope's tabulated quadrupole moment Q (Stone, IAEA, INDC(NDS)-0833, 2021). A site's number counts its element's sites in the structure's order.", "The gradients are those of the magnetic state, whose order, uneven filling of the orbitals or slight distortion can give a site a gradient or an asymmetry that the structure's symmetry forbids. Where it makes a site's atoms differ, the largest is given. An NQR line leaves out the hyperfine field of that order, which would split it.", "The remaining notes are on the crystal's structure and ground state.", "In our tests on oxides, the gap in r²SCAN with a U missed measured ones by 0.5 eV on average, and was about as often too wide as too narrow.", "r²SCAN+U can choose the wrong magnetic order, or give one to a crystal that really has none."], "values": {"sites": {"Sr": {"Vzz_1e21_V_per_m2": -5.56, "asymmetry": 0.24, "isotope": "87Sr", "quadrupole_coupling_size_MHz": 41.0, "highest_NQR_line_MHz": 6.8}, "Fe1": {"Vzz_1e21_V_per_m2": 9.94, "asymmetry": 0.31}, "Fe2": {"Vzz_1e21_V_per_m2": -9.85, "asymmetry": 0.64}, "O1": {"Vzz_1e21_V_per_m2": 5.77, "asymmetry": 0.36, "Vzz_axis": "along b (towards a neighbouring Fe)", "isotope": "17O", "quadrupole_coupling_size_MHz": 3.57, "highest_NQR_line_MHz": 1.05}, "O2": {"Vzz_1e21_V_per_m2": -5.06, "asymmetry": 0.67, "Vzz_axis": "along c", "isotope": "17O", "quadrupole_coupling_size_MHz": 3.13, "highest_NQR_line_MHz": 0.874}, "O3": {"Vzz_1e21_V_per_m2": 5.39, "asymmetry": 0.33, "Vzz_axis": "along a (towards a neighbouring Fe)", "isotope": "17O", "quadrupole_coupling_size_MHz": 3.34, "highest_NQR_line_MHz": 0.98}, "O4": {"Vzz_1e21_V_per_m2": 5.06, "asymmetry": 0.19, "Vzz_axis": "along c", "isotope": "17O", "quadrupole_coupling_size_MHz": 3.13, "highest_NQR_line_MHz": 0.933}}}, "structure": {"cell": {"a": 7.83, "b": 8.007, "c": 15.724}, "sites": [["Sr", "16m", 0, 0.2345, 0.143], ["Fe", "8d", 0.25, 0, 0.25], ["Fe", "8g", 0.3198, 0, 0], ["O", "8f", 0.25, 0.25, 0.25], ["O", "8h", 0, 0.3341, 0], ["O", "8i", 0, 0, 0.2581], ["O", "16n", 0.2274, 0, 0.1095]], "relaxed_in": "r²SCAN+U (U = 2.5 eV on Fe)", "starting_structure": "a calculated one from the Materials Project"}, "ground_state": {"method": "r²SCAN+U", "program": "dft", "energy_above_hull_meV_per_atom": 27, "magnetic_order": "antiferromagnetic"}, "notes_on_the_results": {"notes": ["By Löwdin's projections, O1's p orbital along the axis of Vzz holds 1.64 electrons, and the two across it 1.73 each on average; O3's p orbital along the axis of Vzz holds 1.65 electrons, and the two across it 1.73 each on average; O4's p orbital along the axis of Vzz holds 1.64 electrons, and the two across it 1.73 each on average. These counts move charge from anions to cations, so they compare only between sites with like neighbours, and to about 0.03 electron. In our tests an imbalance of under 0.2 electron followed the gradient poorly.", "The remaining notes are on the crystal's structure and ground state.", "The crystal's relaxation began in space group C2/m with 18 atoms in the primitive cell, and ended within 0.03 Å of the higher symmetry of space group Fmmm.", "The crystal lies 27 meV per atom above another structure of this formula, one from the Materials Project in space group Pbcm."]}, "run_times": {"this_property": ["r²SCAN+U single point with electric field gradients (36 atoms, 100 k-points, spin-polarised): 71 s on 16 vCPUs (AMD EPYC).", "r²SCAN+U single point (36 atoms, 100 k-points, spin-polarised): 81 s on 16 vCPUs (AMD EPYC).", "Together these used 41 vCPU-minutes."]}}